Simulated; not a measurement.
{"formula": "Cr2O3", "space_group": "R-3c", "property": "the electronic and static permittivities, Born charges and optical vibrations at Γ", "method": {"name": "the dielectric response, starting from the crystal as relaxed in HSE06+D3", "program": "our DFT code", "run_in": "HSE06+D3", "as_run": ["Our DFT code calculated the response to a field and the vibrations at Γ by perturbation theory in HSE06+D3, for the relaxed crystal, in its magnetic order. The force constants come from a coarser k-mesh than usual, on which soft polar vibrations come out too soft."], "by_quantity": ["birefringence: HSE06+D3, of the electrons alone, at long wavelengths; in size", "refractive index: HSE06+D3, of the electrons alone, at long wavelengths"], "in_general": "Perturbation theory gives the electronic permittivity and, except in most magnets, the Born charges. Where it can't take the ground state's functional, another stands in. Harmonic vibrations give the ions' part. Against measurements, r²SCAN's electronic permittivity was typically 5% off (HSE06's 2%), at worst 31% high or 66% low, and the top frequency 3%. Across 120 crystals, r²SCAN's static permittivity was typically 4% off below 20, and 21% above. Our DFT code gives the electrons' response and force constants. A repeat uses VASP. Our own scripts take slopes where runs give only forces or Berry phases, impose symmetry and sum rules, find the modes, and apply Gonze and Lee's formulas."}, "notes": ["Our DFT code calculated the response to a field and the vibrations at Γ by perturbation theory in HSE06+D3, for the relaxed crystal, in its magnetic order. The force constants come from a coarser k-mesh than usual, on which soft polar vibrations come out too soft."], "structure": {"cell": {"a": 4.919, "c": 13.523}, "sites": [["Cr", "12c", 0, 0, 0.1528], ["O", "18e", 0.3061, 0, 0.25]], "relaxed_in": "HSE06+D3", "starting_structure": "a measured one from the Crystallography Open Database"}, "values": {"electronic_permittivity": 5.26, "static_permittivity": 10.0, "refractive_index": 2.294, "birefringence": 0.041, "lowest_optical_vibration_at_Γ_in_cm⁻¹": 270, "highest_vibration_at_Γ_without_the_longitudinal_shift_in_cm⁻¹": 718, "highest_vibration_at_Γ_with_the_longitudinal_shift_in_cm⁻¹": 770}, "notes_on_the_results": {"notes": ["Electronic permittivity ε∞, with the ions held: 5.20 in the plane of a and b and 5.39 along c, with a mean of 5.26. Well below the gap and above the vibrations, the mean gives a refractive index of 2.294, and the birefringence is 0.041, with the higher index for a field along c.", "Born charges in e, as means over directions: Cr +3.22, O −2.15 (principal values −2.89, −2.42 and −1.13).", "Static permittivity, with the ions free and the cell held: 9.50 in the plane of a and b and 11.1 along c, with a mean of 10.0. Of the 4.76 that the ions add to the mean, 2.33 comes from the vibration at 551 cm⁻¹ (kinetic energy 78% O and 22% Cr), 1.43 from that at 551 cm⁻¹ (83% O and 17% Cr) and 0.47 from that at 636 cm⁻¹ (93% O). The lowest vibration that adds 0.1 or more is at 422 cm⁻¹ (86% O and 14% Cr), and adds 0.46. The polar vibrations' mean frequency, weighted by what each adds and taken over inverse squares, is 539 cm⁻¹.", "Optical vibrations at Γ, without the longitudinal shift, run from 270 to 718 cm⁻¹, and number 27. The lowest one's kinetic energy is 96% Cr, and the highest one's 100% O. With the field that a long polar wave brings, the highest frequency in any direction is 770 cm⁻¹, and that vibration's kinetic energy is 72% O and 28% Cr."]}, "run_times": {"this_calculation": ["Our DFT code, HSE06+D3 DFPT Γ-point phonons with their ground state (10 atoms, 50 k-points, spin-polarised): 7.1 min on 16 vCPUs (AMD EPYC).", "Our DFT code, HSE06 single point (10 atoms, 4×4×4 k-mesh, spin-polarised): 30 s on 16 vCPUs (AMD EPYC).", "Our DFT code, HSE06 DFPT permittivity and Born charges with their ground state (10 atoms, 4×4×4 k-mesh, spin-polarised): 2.8 min on 16 vCPUs (AMD EPYC).", "Together these used 2.8 vCPU-hours."]}}